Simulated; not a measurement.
{"formula": "InGaSn", "space_group": "I4mm", "property": "orbital make-up of the electronic states", "method": {"name": "r²SCAN, with Löwdin's projections of the states", "program": "our DFT code", "known_error": "In our tests on 61 crystals, our DFT code and VASP agreed within 0.05 eV on a centre and 1 point on a share nine times in ten, but another choice of orbitals often changes a share by 10 to 60% of itself, and typically moves a centre by 0.1 eV, or by 0.3 for an early metal's d and 0.7 for a metal's p."}, "notes": ["Our DFT code projects the states on free atoms' orbitals, made orthogonal by Löwdin's method, and our own script averages over energy, so counts and shares are approximate.", "A shell's centre is the mean energy of the middle 80% of its filled states, over all its element's atoms, and its marks are the means around their 10% and 90% points. Its count includes its share of the bonds, so a formally empty shell has one too.", "Energies are from the Fermi level, and states are counted down to −17 eV. A shell may have gaps between its marks, so its centre is a mean and needn't be a level. Weight in a distant band can pull a mark far out, and the centre too.", "Densities of states are of both spins, and are converged to about 5%, except beside narrow peaks and in dips. Those at the Fermi level are averaged over about 0.1 eV, so beside a steep edge they take in its tail.", "The rest of the states lies in shells that aren't named, such as most elements' outer s, or in no orbital, as between the atoms.", "These states are calculated without spin–orbit coupling, which would split In 5p and Sn 5p.", "The remaining notes are on the crystal's structure and ground state.", "r²SCAN puts grey tin, the reference for Sn, about 0.1 eV per atom too far below white tin, the metal (against the real difference in Mehl et al., arXiv:2010.07168). So a metal's formation energy can be about 0.1 eV too high for each Sn atom, as our fit to measured intermetallics also finds, with a wide scatter. That changes its energy above the hull only where elemental Sn is a competing phase."], "values": {"filled_shells": {"In 5s": {"electrons_per_atom": 1.3, "centre_eV": -4.45, "lower_mark_eV": -8.6, "upper_mark_eV": -0.9}, "In 5p": {"electrons_per_atom": 1.6, "centre_eV": -4.1, "lower_mark_eV": -9.0, "upper_mark_eV": -0.7}, "Ga 4s": {"electrons_per_atom": 1.4, "centre_eV": -5.15, "lower_mark_eV": -9.4, "upper_mark_eV": -1.3}, "Ga 4p": {"electrons_per_atom": 1.8, "centre_eV": -4.02, "lower_mark_eV": -9.0, "upper_mark_eV": -0.7}, "Sn 5s": {"electrons_per_atom": 1.6, "centre_eV": -6.47, "lower_mark_eV": -10.0, "upper_mark_eV": -1.9}, "Sn 5p": {"electrons_per_atom": 2.2, "centre_eV": -3.33, "lower_mark_eV": -8.1, "upper_mark_eV": -0.6}}, "states_at_the_fermi_level_per_eV_per_atom": 0.41, "mean_states_per_eV_per_atom_in_ranges_from_the_fermi_level": {"−1.5 to 0 eV": 0.44, "−0.3 to 0 eV": 0.38, "0 to 0.3 eV": 0.47, "0 to 1.5 eV": 0.47}, "shares_at_the_fermi_level_percent": {"Sn 5p": 31, "Ga 4p": 22, "In 5p": 20, "In 5s": 10, "Ga 4s": 8, "Sn 5s": 6, "the rest": 3}, "states_at_the_fermi_level_per_eV_per_atom_of_its_element": {"In 5s": 0.12, "In 5p": 0.25, "Ga 4s": 0.1, "Ga 4p": 0.27, "Sn 5s": 0.078, "Sn 5p": 0.38}}, "structure": {"cell": {"a": 3.391, "c": 12.493}, "sites": [["In", "2a", 0, 0, 0], ["Ga", "2a", 0, 0, 0.3436], ["Sn", "2a", 0, 0, 0.6903]], "relaxed_in": "r²SCAN", "starting_structure": "a calculated one from the Alexandria database"}, "ground_state": {"method": "r²SCAN", "program": "our DFT code", "energy_above_hull_meV_per_atom": 143, "magnetic_order": "none"}, "notes_on_the_results": {"notes": ["Within 1.5 eV of the Fermi level the density of states, per eV and atom and averaged over about 0.1 eV, is highest (0.51) at +0.35 eV. Within 1.5 eV of the Fermi level it is lowest (0.37) at −0.25 eV."]}, "run_times": {"this_property": ["Our DFT code, r²SCAN single point with density of states (3 atoms, 11×11×11 k-mesh, 20×20×20 k-mesh for the density of states): 33 s on 4 vCPUs (AMD EPYC)."]}}